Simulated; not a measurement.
{"formula": "Pb7Bi4Se13", "space_group": "C2/m", "property": "the gap in a hybrid whose share of exact exchange follows the crystal's screening", "method": {"name": "a dielectric-dependent hybrid, starting from the crystal as relaxed in r²SCAN+rVV10", "program": "dft", "run_in": "DD-r²SCANH", "by_quantity": ["band gap: DD-r²SCANH; without spin–orbit coupling, which may invert its bands"], "in_general": "DD-r²SCANH is r²SCAN with a share 1/ε∞ of exact exchange at every range. Elements beyond Ni bring spin–orbit coupling, except beside some lanthanides. Zero-point motion, narrowing wide gaps by up to 1 eV, is omitted. Allowing for both, over 39 solids (Riemelmoser et al., 2026, Nat. Commun. 17, 8323) its mean error was 0.1 eV for gaps under 4.5 eV and 0.4 above. HSE06 rivals it only below 2 eV. The DFT code gives the permittivity and the levels, and our own scripts find the band edges among them.", "caveats": ["This hybrid has no fitted number, but its authors chose r²SCAN as its base by agreement with measured band gaps, and this crystal may have been among those compared.", "The real crystal has Pb and Bi partly mixed. This is an ordered model of it."]}, "caution": "Some of these results are doubtful; see the notes after them.", "values": {"band_gap_by_DD-r²SCANH_in_eV": null, "excess_of_the_least_direct_gap_over_the_band_gap_by_DD-r²SCANH_in_eV": null, "electronic_permittivity_by_r²SCAN": 16.11}, "structure": {"cell": {"a": 14.072, "b": 4.229, "c": 23.654, "beta": 96.79}, "sites": [["Pb", "2a", 0, 0, 0], ["Pb", "4i", 0.1472, 0, 0.5414], ["Pb", "4i", 0.2611, 0, 0.2844], ["Pb", "4i", 0.4799, 0, 0.163], ["Bi", "4i", 0.2571, 0, 0.9138], ["Bi", "4i", 0.4407, 0, 0.6234], ["Se", "2d", 0, 0.5, 0.5], ["Se", "4i", 0.0784, 0, 0.6518], ["Se", "4i", 0.1207, 0, 0.1178], ["Se", "4i", 0.1514, 0, 0.8071], ["Se", "4i", 0.2082, 0, 0.408], ["Se", "4i", 0.3672, 0, 0.0402], ["Se", "4i", 0.3834, 0, 0.7314]], "relaxed_in": "r²SCAN+rVV10", "starting_structure": "a calculated one from the Materials Project"}, "notes_on_the_results": {"notes": ["The DFT code calculated the crystal as relaxed in r²SCAN+rVV10, with no atom moved, in the dielectric-dependent hybrid DD-r²SCANH, which here is r²SCAN with 6.2% exact exchange at every range.", "That share is the inverse of the electronic permittivity, which by perturbation theory in r²SCAN is 16.1, the mean of the principal values 13.4, 16.7 and 18.3.", "Band gap in DD-r²SCANH, without spin–orbit coupling: 1.02 eV, direct, at the zone-boundary point k = (1, 0, −0.5). Here k is in the reciprocal axes of the conventional cell.", "The gap with the coupling isn't given. The coupling leaves r²SCAN with a gap of only 0.22 eV, so this calculation can't rule out that it inverts the bands, which this hybrid would misjudge."]}, "run_times": {"this_calculation": ["r²SCAN DFPT permittivity and Born charges with their ground state (24 atoms, 80 k-points, further k-points of its own for the field's response): 9.3 min on 16 vCPUs (Intel Xeon).", "r²SCAN-based global hybrid single point (24 atoms, 20 k-points): 3.5 min on 32 vCPUs (AMD EPYC).", "r²SCAN-based global hybrid single point with band energies (24 atoms, 20 k-points, bands at 7 k-points): 5.9 min on 32 vCPUs (AMD EPYC).", "r²SCAN+SOC single point with band energies (24 atoms, 24 k-points, with a search for the band edges over many further k-points): 54 s on 16 vCPUs (AMD EPYC).", "Together these used 7.7 vCPU-hours."]}}